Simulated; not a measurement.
{"film": "amorphous In–Zn oxide (In:Zn = 2:1)", "defect": "one added H", "method": "Plane-wave PAW DFT in VASP 6.6.1, with the potentials In_d, Ga_d_GW, Zn, O and H, at 450 eV, in a periodic amorphous cell of about 72 metal atoms, made self-consistent at the one k-point (¼, ¼, ¼). Each run begins with a rough one in PBEsol, which in a charged cell gives a BRMIX warning, as it starts from neutral atoms. Every run is a single point at a structure that r²SCAN relaxed in our DFT code, in a cell that a learned potential had quenched. A defect's structure is a minimum from a search about one site. It needn't be the lowest there, nor its charge the stable one. The cell has one defect for about 100 O, and a uniform background cancels any charge. Its O are matched to the perfect film's by the least movement, which also names any vacant site, and a distance from the defect is from the nearest of that site and its H. r²SCAN and LAK are meta-GGAs, and HSE06 is a screened hybrid. A quadrupole coupling, as NMR sees it, is C_Q = eQV_zz/h, where V_zz is the largest principal value in size of the electric field gradient at the nucleus, with the atoms at rest and no spin. η is that tensor's asymmetry, from 0 to 1, and near 1 the sign of C_Q means little. Q is 2.85783 for ²H, −25.58 for ¹⁷O, 772 for ¹¹⁵In, 107 for ⁷¹Ga and 122 for ⁶⁷Zn, in mb (Pyykkö, Mol. Phys. 116, 1328, 2018), the last good to 8%. The cores are frozen, so their polarisation is left out. The atoms described are any H, any hydroxyl's O, the nearest metal to any H on metal and, where electrons are trapped, the nearby metal or pair of metals whose spheres gain most s electrons in r²SCAN. Beside an H, those must also match the metals that hold the electrons in our DFT code. If that leaves no O or no metal, the most changed one is added, which is that within 4 Å whose 1s level the defect moves most, up or down. In, Ga and Zn count as bonded to O within 2.65, 2.35 and 2.5 Å, and to H within 2.45, 2.2 and 2.25, and H to O within 1.3.", "film's_making": "The film is modelled by 8 cubic, periodic and stoichiometric cells of 168 atoms, with no surface and no hydrogen of their own. A learned potential cooled each from a melt, at 30 K/ps from 1,900 to 700 K, at no pressure. Most compositions were cooled more slowly, but those like this one then tend to crystallise. r²SCAN relaxed the cells to zero pressure, though a cube keeps a shear stress of about 1 GPa, and aged them: it put a vacancy (neutral, and +2) or a proton at each O, or a hydride beside each metal atom, relaxed, undid that and relaxed again, and kept any form that was over 0.04 eV lower with no O–O or metal–metal bond. A wider search can still find lower ones. A sputtered or ALD film isn't made so, and its structure may differ.", "known_errors": "Against PySCF's r²SCAN with all electrons in 11 small molecules, the gradients at In, Ga and Zn were on average 10 to 12% too small with the usual potentials, and 2 to 4% with semicore ones, which free the next s and p shells. With either they were about 4% too small at O, and 3% too large at H. In four cells of amorphous InGaZnO₄, semicore potentials raised In's by 10%, Ga's by 9% and Zn's by 4%. No value here is corrected for that. In five defects' cells with the usual potentials, a cutoff of 600 eV or four k-points moved an element's in r²SCAN by under 1% on average. No larger cell was tried, and no second code has repeated a film.", "lab_check": "Against seven measured couplings of Zn, Ga and O in crystalline oxides and hydroxides, r²SCAN's median miss was 20%, which misses our bar of 15%, LAK's 20% and HSE06's 18%. r²SCAN's were 20 to 26% too small at three Ga, 43% at the one Zn, and up to 17% too large at three O. With semicore potentials, which we tried afterwards, its median miss was 18%. We found none at In or H, or in a film.", "series": "Quadrupole couplings: added H atoms in amorphous In–Zn oxide (In:Zn = 2:1)", "cell": {"name": "cell 2, site 166", "atoms_with_no_defect": "In48 Zn24 O96", "side_Å": 13.0, "film's_density_g/cm³": 6.48}, "charge": "−1", "hydrogen_is": "a hydroxyl", "atoms_within_4_Å_of_the_defect_or_described_below,_by_their_numbers_in_this_cell,_xyz_in_Å": "H 168: 0.00 0.00 0.00; O 105: -0.64 0.71 -0.18; O 166: 1.24 -1.78 -0.19; O 161: -1.12 -1.58 1.54; Zn 65: 1.49 -0.91 -1.93; O 95: 2.40 1.07 0.28; In 37: -2.61 -0.07 0.46; In 25: -1.13 1.14 -2.32; O 149: 1.10 0.86 -2.49; Zn 51: 1.29 2.34 -1.01; In 29: 0.84 -2.35 1.87; In 22: -0.79 2.52 1.75; O 96: -2.15 1.00 2.19; O 152: 0.37 1.37 3.13; In 11: 3.27 -1.04 0.39; O 112: 0.20 -2.26 -2.62; O 101: 2.41 -1.00 2.33; In 38: 2.33 1.16 2.40; O 138: -3.09 1.35 -1.32; O 125: 0.59 3.56 0.48; O 78: -2.27 -0.65 -2.82; In 35: 0.18 -3.56 -0.99; In 8: -1.16 -0.54 3.51; O 92: -0.41 3.08 -2.11; In 19: 0.94 -1.17 5.67", "about_this_form": ["In r²SCAN this form's highest filled level lies over the conduction edge or within 0.3 eV of it, so in a larger cell the band may take its electrons.", "Its H is bonded as at charge +1, and metals nearby trap the two further electrons. Except in Ga-rich films with no In, such forms nearly always lie over their site's form at +1 in HSE06, even with the Fermi level at the conduction edge."], "nuclei": [{"nucleus": "²H of atom 168", "is": "a hydroxyl's H", "neighbours_(and_how_many_O_each_metal_has)": "nearest O at 0.974 and 2.18 Å; its O has In at 2.22 Å (6 O), In at 2.24 Å (6 O), In at 2.65 Å (6 O)", "C_Q_MHz": {"r²SCAN": 0.27, "LAK": 0.27, "HSE06": 0.272}, "η": {"r²SCAN": 0.02, "LAK": 0.03, "HSE06": 0.02}}, {"nucleus": "¹⁷O of atom 105", "is": "a hydroxyl's O", "neighbours_(and_how_many_O_each_metal_has)": "In at 2.22 Å (6 O), In at 2.24 Å (6 O), In at 2.65 Å (6 O); H at 0.974 Å", "from_the_defect_Å": 0.97, "in_the_perfect_film": "Zn at 2.04 Å (4 O), In at 2.11 Å (5 O), In at 2.20 Å (6 O), In at 2.57 Å (6 O)", "moved_from_there_Å": 0.18, "in_the_perfect_film_in_r²SCAN": {"C_Q_MHz": 1.9, "η": 0.61}, "C_Q_MHz": {"r²SCAN": -5.71, "LAK": -6.02, "HSE06": -5.72}, "η": {"r²SCAN": 0.07, "LAK": 0.09, "HSE06": 0.05}}, {"nucleus": "¹¹⁵In of atom 19", "is": "a metal with a share of the trapped electrons", "neighbours": "O at 2.20, 2.21, 2.26 and 2.32 Å; nearest metal In at 3.08 Å", "from_the_defect_Å": 5.86, "in_the_perfect_film": "O at 2.05, 2.12, 2.15, 2.15 and 2.20 Å; nearest metal In at 3.21 Å", "moved_from_there_Å": 0.34, "s_electrons_gained_in_r²SCAN": 0.13, "in_the_perfect_film_in_r²SCAN": {"C_Q_MHz": 314, "η": 0.58}, "C_Q_MHz": {"r²SCAN": 313, "LAK": 315, "HSE06": 329}, "η": {"r²SCAN": 0.59, "LAK": 0.67, "HSE06": 0.61}}, {"nucleus": "¹¹⁵In of atom 8", "is": "a metal with a share of the trapped electrons", "neighbours": "O at 2.14, 2.23, 2.23, 2.26 and 2.48 Å; nearest metal Zn at 3.07 Å", "from_the_defect_Å": 3.73, "in_the_perfect_film": "O at 2.08, 2.09, 2.12, 2.13 and 2.25 Å; nearest metal Zn at 3.09 Å", "moved_from_there_Å": 0.3, "s_electrons_gained_in_r²SCAN": 0.05, "in_the_perfect_film_in_r²SCAN": {"C_Q_MHz": 194, "η": 0.66}, "C_Q_MHz": {"r²SCAN": -81, "LAK": -92, "HSE06": -86}, "η": {"r²SCAN": 0.56, "LAK": 0.45, "HSE06": 0.48}}], "other_atoms_within_4_Å": {"columns": "the atom (and its neighbours), its distance from the defect in Å, C_Q in MHz in the perfect film in r²SCAN, the same here in r²SCAN, LAK and HSE06, and η here in r²SCAN", "rows": ["O 166 (In3Zn) 2.18 3.32 3.91 3.63 4.13 0.61", "O 161 (In3Zn, was In2Zn) 2.47 5.31 3.88 3.72 4.04 0.87", "Zn 65 (4 O) 2.60 -27.2 31.0 31.7 31.5 0.87", "O 95 (In3Zn) 2.65 3.02 3.63 3.45 3.79 0.66", "In 37 (6 O, was 5 O) 2.65 218 -319 -317 -337 0.34", "In 25 (6 O) 2.82 -170 184 183 196 0.98", "O 149 (In2Zn2) 2.85 2.42 1.20 1.14 1.23 0.32", "Zn 51 (5 O, was 4 O) 2.86 -17.6 15.2 15.7 15.4 0.37", "In 29 (5 O) 3.12 227 205 204 216 0.68", "In 22 (6 O) 3.17 -185 201 200 209 0.70", "O 96 (In4) 3.23 0.76 -1.19 -1.11 -1.23 0.70", "O 152 (In3Zn) 3.44 -1.48 1.35 1.28 1.55 0.63", "In 11 (6 O) 3.46 278 232 230 243 0.36", "O 112 (In2Zn2) 3.47 -3.22 3.17 2.97 3.28 0.15", "O 101 (In3) 3.50 3.15 3.37 3.06 3.58 0.87", "In 38 (5 O) 3.54 -115 -97 -95 -102 0.12", "O 138 (In4) 3.62 -1.85 -1.67 -1.58 -1.74 0.80", "O 125 (In3Zn) 3.64 -2.24 -2.25 -2.17 -2.35 0.92", "O 78 (In2Zn2) 3.67 -3.16 -2.86 -2.76 -2.97 0.78", "In 35 (5 O) 3.70 213 233 231 248 0.64", "O 92 (In2Zn2, was In2Zn) 3.75 -2.67 -2.04 -1.87 -2.17 0.18"]}, "run_times": ["r²SCAN ground state, with core levels and field gradients, in VASP, 2 runs (168 to 169 atoms): 526 to 731 s each on 16 vCPUs (AMD EPYC).", "LAK ground state, with core levels and field gradients, in VASP (169 atoms): 814 s on 16 vCPUs (AMD EPYC).", "HSE06 ground state, with core levels and field gradients, in VASP (169 atoms): 3,007 s on 16 vCPUs (AMD EPYC)."]}